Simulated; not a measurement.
{"formula": "Nd2Pt2O7", "space_group": "Fd-3m", "property": "band gap under pressure", "method": {"name": "r²SCAN, from cells of slightly less and more volume with the shape and atoms relaxed, at 0 K", "program": "our DFT code", "known_error": "In our tests of r²SCAN on nine mostly stiff crystals without moments, the gap's dE/d ln V was on average 1.0 eV from the measured one and its dE/dP 7 meV per GPa, though a soft crystal's error per GPa can be many times that; none of those tests used our PAW files with 4f in the core."}, "notes": ["With 4f held in the core, the band edges are those of the other electrons, and the real crystal may have a 4f level between them.", "The slopes leave out spin–orbit coupling, which can change them.", "The remaining notes are on the crystal's structure and ground state.", "Nd is calculated as trivalent, with its 4f electrons held in the core, so their moment and levels are left out. Its PAW file is pslibrary's, regenerated with an added f projector that was set by agreement with VASP.", "In our tests on compounds of Rh, Ir, Pd, Pt or Au with oxygen or a halogen, the gap in r²SCAN was typically 30 to 50% narrower than HSE06's, which may itself be too wide.", "The ground state's values with spin–orbit coupling are our DFT code's without it, plus the changes that VASP finds in r²SCAN, since our DFT code can't add it with our PAW files that hold 4f electrons in the core."], "structure": {"origin_choice": 2, "cell": {"a": 10.428}, "sites": [["Nd", "16c", 0, 0, 0], ["Pt", "16d", 0.5, 0.5, 0.5], ["O", "8a", 0.125, 0.125, 0.125], ["O", "48f", 0.4161, 0.125, 0.125]], "relaxed_in": "r²SCAN", "starting_structure": "a measured one from the Crystallography Open Database"}, "values": {"gap_slope_with_pressure_meV_per_GPa": 12.2, "gap_slope_with_log_volume_eV": -2.46, "least_direct_gap_slope_with_log_volume_eV": -3.33, "hydrostatic_bulk_modulus_GPa": 202}, "ground_state": {"method": "r²SCAN", "program": "our DFT code", "energy_above_hull_meV_per_atom": 0, "band_gap_eV": 1.38, "band_gap_with_spin_orbit_eV": 1.31, "magnetic_order_without_4f_moments": "none"}, "notes_on_the_results": {"notes": ["With 2% less and more volume (steps of 0.02 in ln V), and the shape and atoms relaxed, the pressure changes by +4.23 and −3.86 GPa, which is a bulk modulus of 202 GPa.", "The r²SCAN gap changes by +50 meV when squeezed and by −49 meV when stretched, so dE/d ln V is −2.46 eV and dE/dP is 12.2 meV per GPa.", "The least direct gap changes by +68 meV when squeezed and by −66 meV when stretched, so its dE/d ln V is −3.33 eV and its dE/dP is 16.5 meV per GPa."]}, "run_times": {"this_property": ["Our DFT code, r²SCAN relaxation in a fixed cell, 3 runs (22 atoms, 5×5×5 k-mesh): from 9 s (2 steps) to 11 s (3 steps) on 16 vCPUs (AMD EPYC), summing to 29 s.", "Our DFT code, r²SCAN single point with band energies, 3 runs (22 atoms, bands at 9 k-points): from 11 s (3×3×3 k-mesh) to 13 s (4×4×4 k-mesh) on 4 vCPUs (AMD EPYC), summing to 36 s.", "Together these used 10 vCPU-minutes."]}}